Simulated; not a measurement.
{"molecule": "Ta(NtBu)(NH2)3", "what": "The cross section and rate for the ionisation of triamido(tert-butylimido)tantalum by electrons, with its polarisability, in the gas", "formula": "C4H15N4Ta", "ligands": {"NtBu": "tert-butylimido", "NH2": "amido"}, "about": "Each species is calculated as one molecule in vacuum, in its lowest form found. Molecules are chosen to fill series, and some have never been made.", "series": ["The ions of Ta(NtBu)X3, in the gas", "The ions of Ta(NtBu)(NH2)ₙ, in the gas"], "method": {"structure": "The lowest form found of the neutral, a singlet, from starts that the learned potential OrbMol-v2 proposed. It was relaxed in ωB97X-D3(BJ), in PySCF.", "cross_section": "The binary-encounter-Bethe (BEB) model of Kim and Rudd (Phys. Rev. A 50, 3954), a formula with no fitted constant, on the binding and kinetic energies of Hartree–Fock orbitals from PySCF 2.15.1. Those are in def2-TZVP. The level with the largest share (99%) of the orbital that ωB97X-D3(BJ)'s ion lacks is moved to ωB97M-V's vertical ionisation energy, as is any that lies above that, and the others keep Hartree–Fock's energies, which are often too deep. The rates depend strongly on those levels, so they're rougher than the peak. It's the total over all the ions that a collision gives, but leaves out excitation followed by autoionisation. Orbitals of like energies are listed together. Atoms beyond Ne have that basis uncontracted, and SBKJC core potentials, after Huo and Kim (Chem. Phys. Lett. 319, 576). Ionisation from those cores is left out.", "on_G₀W₀'s_levels": "The same sum, on ωB97X-D3(BJ)'s orbitals in that basis, with their binding energies from PySCF's G₀W₀ (density-fitted, by analytic continuation), and with no level moved. Each estimates a band of the photoelectron spectrum, without spin–orbit coupling, though beyond about 20 eV a real band often breaks up into satellites. Levels that DFT puts deeper than 40 eV only keep DFT's energies, and are marked so. A level's make-up is Löwdin's, in the free atoms' orbitals.", "dipole_and_polarisability": "ωB97M-V without its VV10 term, in PySCF, with all electrons in x2c-TZVPPall and diffuse functions. The polarisability is the electronic part alone, from the dipole in small static fields."}, "checks_against_measurements": ["On 1 measured peak cross section of a transition metal's compound, BEB on Hartree–Fock's levels is off by 0.30 Å² (2.0%), but that is too few to judge. BEB on G₀W₀'s levels is off by 9.7%.", "The rates, and the cross sections away from the peak, aren't checked.", "On 23 measured first photoelectron bands of transition metals' compounds (mostly closed shells), G₀W₀ is off by a mean of 0.25 eV (2.6%) and at most 0.7 eV, which passes the limit of 5% that was set beforehand. Their deeper levels aren't checked.", "On 16 measured polarisabilities (of hydrides, halides, three metallocenes and OsO4), ωB97M-V is off by a mean of 0.31 Å³ (3.6%), which passes the limit of 6% that was set beforehand, as do its trends. It had no case like this one, so this counts as unchecked."], "vertical_ionisation_energy_eV": {"ωB97M-V": 8.44, "PBE0-D3(BJ)": 8.23, "r²SCAN-D4": 7.99, "B2GP-PLYP-D3(BJ)": 8.62}, "Hartree–Fock_orbitals_[binding_eV,kinetic_eV,electrons]": [[9.5, 40.6, 4, "moved to the ionisation energy"], [10.0, 41.4, 2], [11.3, 37.1, 4], [12.7, 33.2, 4], [13.2, 40.4, 2], [13.6, 28.4, 2], [14.4, 28.5, 4], [14.7, 41.5, 4], [15.2, 39.6, 2], [16.0, 26.7, 4], [16.4, 31.6, 2], [17.3, 34.6, 6], [19.4, 41.1, 2], [25.0, 34.7, 4], [26.0, 47.5, 2], [29.8, 50.2, 6], [30.8, 42.0, 2], [49.6, 46.0, 6], [88.3, 36.0, 2], [305.2, 435.9, 8], [422.2, 601.9, 8]], "BEB_cross_section_Å²": {"10 eV": 0.537, "12 eV": 1.57, "15 eV": 3.94, "20 eV": 9.36, "30 eV": 17.2, "50 eV": 23.8, "70 eV": 25.3, "100 eV": 24.7, "200 eV": 19.8, "500 eV": 11.7, "1000 eV": 7.08}, "its_peak": {"eV": 76, "Å²": 25.3}, "BEB_rate_coefficient_for_Maxwellian_electrons_m³_per_s": {"kT = 2 eV": {"value": 8.6e-16, "with_the_methods'_highest_and_lowest_ionisation_energies": [7.9e-16, 1.1e-15]}, "kT = 3 eV": {"value": 5.9e-15, "with_the_methods'_highest_and_lowest_ionisation_energies": [5.7e-15, 6.7e-15]}, "kT = 5 eV": {"value": 3.5e-14, "with_the_methods'_highest_and_lowest_ionisation_energies": [3.4e-14, 3.8e-14]}, "kT = 10 eV": {"value": 1.8e-13, "with_the_methods'_highest_and_lowest_ionisation_energies": [1.7e-13, 1.8e-13]}}, "on_G₀W₀'s_levels": {"G₀W₀_levels_[binding_eV,kinetic_eV,electrons,make-up]": [[8.7, 42.1, 4, "66% N 2p"], [8.9, 42.9, 2, "98% N 2p"], [10.0, 37.9, 4, "80% N 2p"], [11.8, 33.9, 4, "64% C 2p, 27% H 1s"], [12.0, 41.7, 2, "40% C 2p, 29% N 2p"], [12.8, 29.1, 2, "57% C 2p, 42% H 1s"], [13.0, 43.2, 4, "61% N 2p"], [13.6, 28.6, 4, "53% C 2p, 33% H 1s"], [13.6, 40.2, 2, "71% N 2p"], [14.9, 27.4, 4, "65% C 2p, 25% H 1s"], [15.0, 33.0, 2, "45% C 2p, 22% H 1s"], [16.0, 35.3, 6, "62% N 2p, 30% H 1s"], [17.3, 41.8, 2, "30% C 2p, 22% H 1s"], [22.0, 35.5, 4, "48% C 2s, 33% H 1s"], [22.3, 48.1, 2, "33% N 2s, 22% C 2s"], [25.6, 51.0, 6, "62% N 2s, 30% H 1s"], [26.1, 42.1, 2, "48% C 2s, 21% N 2s"], [44.5, 46.0, 6, "95% Ta 5p", "DFT's"], [78.8, 36.4, 2, "95% Ta 5s", "DFT's"], [279.3, 435.5, 8, "99% C 1s", "DFT's"], [391.0, 601.4, 8, "100% N 1s", "DFT's"]], "BEB_cross_section_Å²": {"10 eV": 0.585, "12 eV": 2.02, "15 eV": 5.32, "20 eV": 11.8, "30 eV": 20.5, "50 eV": 27.4, "70 eV": 28.8, "100 eV": 27.9, "200 eV": 22.1, "500 eV": 12.9, "1000 eV": 7.82}, "its_peak": {"eV": 72, "Å²": 28.8}, "BEB_rate_coefficient_for_Maxwellian_electrons_m³_per_s": {"kT = 2 eV": 1.1e-15, "kT = 3 eV": 7.6e-15, "kT = 5 eV": 4.4e-14, "kT = 10 eV": 2.1e-13}, "agreement": "Its first level, at 8.67 eV, is 3% above ωB97M-V's vertical ionisation energy. Its peak is 14% above that on Hartree–Fock's levels, and its rate at kT = 3 eV is 28% above theirs."}, "in_ωB97M-V": {"dipole_moment_D": 1.46, "mean_polarisability_Å³": 19.5}, "atoms_in_ωB97X-D3(BJ)_Å": "Ta 0.000 0.000 0.000; C 2.123 -1.585 -2.961; C 2.292 -0.246 -2.227; C 3.663 -0.194 -1.537; C 2.156 0.919 -3.218; N 1.262 -0.130 -1.226; H 2.891 -1.709 -3.742; H 1.130 -1.635 -3.436; H 2.209 -2.422 -2.251; H 4.480 -0.286 -2.272; H 3.754 -1.014 -0.808; H 3.783 0.760 -1.000; H 2.252 1.880 -2.690; H 1.169 0.890 -3.706; H 2.933 0.869 -3.998; N -1.182 -1.613 -0.150; H -0.975 -2.447 -0.680; H -2.141 -1.647 0.170; N -1.039 1.680 -0.350; H -0.987 2.240 -1.188; H -1.576 2.172 0.352; N 0.887 0.069 1.798; H 0.434 -0.188 2.665; H 1.873 0.211 1.962", "run_times": ["ωB97X-D3(BJ) relaxations of a neutral species, with its vibrations, and its single points in four functionals and with spin–orbit coupling, and its ions at that structure, its Hartree–Fock orbitals and its dipole in small fields, in PySCF (24 atoms): 1,242 s on 16 vCPUs (AMD EPYC).", "ωB97X-D3(BJ) single points of a neutral and its cation, with the neutral's Hartree–Fock orbitals and G0W0 levels, in PySCF (24 atoms): 184 s on 16 vCPUs (Intel Xeon)."]}